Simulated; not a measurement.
{"material": "P4/nmm LaOF(001) on Fm-3m Au(100)", "what": "A dielectric film's permittivity, and the inverse capacitance of its ideal interface, calculated in r²SCAN+rVV10", "check_against_measurements": "The interface capacitance from this method failed its check against measurements, so it is only an ideal, abrupt interface's and shouldn't be taken for a real device's. On six measured capacitors it did worse than guessing, being about 60 m²/F too low for two of amorphous Al₂O₃, for which sapphire stood in, and from 7 too low to 9 too high for the others. The permittivities were far better than guessing, but also missed the bars that were set beforehand: the static one through a few crystals with soft modes, and the electronic one narrowly.", "cell": {"method": "Both lattices are from r²SCAN+rVV10 in VASP, and the electrode is strained to fit the film. This is the pair's smallest fit, whose faces needn't be those that would grow. The learned potential PET-MAD, with D3's dispersion, relaxed 32 placings and chose the endings and how the two lie. r²SCAN+rVV10 in our DFT code then relaxed the stack to 0.01 eV/Å, within any symmetry that it nearly had, and with the electrode's last 3 Å held where that potential left it. The DFT runs have no spin. It wasn't searched for unstable modes, and nothing tests whether the two would react.", "film": {"bulk_lattice_lengths_A": [4.059, 4.059, 5.797], "atoms": 24, "thickness_between_outer_atoms_A": 22.2, "plane_at_the_interface_before_relaxing": "1 F"}, "electrode": {"bulk_lattice_lengths_A": [4.112, 4.112, 4.112], "atoms": 10, "thickness_between_outer_atoms_A": 8.3, "plane_at_the_interface_before_relaxing": "2 Au", "strain_in_the_plane": "−1.3% and −1.3%"}, "shortest_distance_across": "2.42 Å, from the electrode's Au to the film's F"}, "definitions": "The permittivity is along the film's normal. For a film of thickness t, 1/C per area is t/(ε ε₀) plus this one interface's inverse capacitance, and a capacitor's other interface adds its own. t counts from where the film would begin if all its atoms had the density of its middle, and each Å by which that plane is moved into the film adds 11.29/ε m²/F. A negative value only means that the film acts thinner than t. The added oxide thickness is the same quantity in Å of SiO₂. The electrode's imperfect screening is included. A small part of that, the Fermi level's rise within its bands, was worked out from its levels outside the program. Here t counts from 1.72 Å above the electrode's highest atom. Our DFT code's own output counts t from the input's dielectric_boundary, midway between the two sides, and lacks that small part, so it prints another value.", "with_relaxed_ions": {"method": "r²SCAN+rVV10, on 7×7 k-points with 0.15 eV of Gaussian smearing. A charged sheet over the film draws in 3×10¹² electrons per cm², and the values come from a straight line through the potential's change in the film. The ions relax in its field, at 0 K, with the film free along its normal and in shear but clamped in its plane. Constant forces cancel those that the first relaxation left.", "program": "Our DFT code (PAW, 500 eV)", "known_error": "The permittivity was a median of 4% from measurements at room temperature, on 39 crystals, but four of the five measured above 30 came out 18 to 110% too high. The inverse capacitance failed its check, and in trials on about 40 stacks a thicker film, a tighter relaxation or an electrode's finer k-mesh moved it by up to 0.8 m²/F, but for one that then fell into another structure.", "warnings": ["Some of these results are doubtful; see the notes after them."], "errors_from_the_lines_bend_and_any_leak_alone": {"permittivity": 0.5, "inverse_capacitance_m2_per_F": 0.6}, "static_permittivity": 10.7, "inverse_interface_capacitance_m2_per_F": 1.0, "added_oxide_thickness_A": 0.4, "notes_on_the_results": {"warnings": ["The gate stack's results may be inaccurate because the permittivity varies by 4.9% near the middle of the film. Use a thicker film of one material."]}}, "with_frozen_ions": {"method": "r²SCAN+rVV10, on 7×7 k-points with 0.15 eV of Gaussian smearing. A charged sheet over the film draws in 3×10¹² electrons per cm², and the values come from a straight line through the potential's change in the film. The ions are frozen.", "program": "Our DFT code (PAW, 500 eV)", "known_error": "The permittivity was 5% too high on average, against 36 measured crystals. This inverse capacitance wasn't compared with measurements. A k-mesh twice as fine moved it by up to 0.3 m²/F on ten electrodes. VASP repeated it within 0.5 on five of the six stacks that had a value in both codes.", "warnings": ["Some of these results are doubtful; see the notes after them."], "errors_from_the_lines_bend_and_any_leak_alone": {"permittivity": 0.06, "inverse_capacitance_m2_per_F": 0.8}, "electronic_permittivity": 3.15, "inverse_interface_capacitance_m2_per_F": 1.7, "added_oxide_thickness_A": 0.6, "notes_on_the_results": {"warnings": ["The gate stack's results may be inaccurate because the permittivity varies by 1.8% near the middle of the film. Use a thicker film of one material."]}}, "bulk_crystal": {"method": "The dielectric response of the film's bulk crystal in r²SCAN+rVV10, along the film's normal, at 0 K and in a fixed cell", "program": "our DFT code", "known_error": "Against measurements, the electronic value was 5% too high on average (41 crystals). The static one was a median of 5% off (43), but up to 60% too high where a mode is soft, and over three times too high in rutile.", "pressure_at_this_lattice_GPa": 0.3, "static_permittivity": 10.7, "electronic_permittivity": 3.15}, "structure": {"about": "As relaxed above. The first 24 atoms are the film's.", "cell_in_the_plane_A": [[4.059, 0.0], [0.0, 4.059]], "symbols": "F La O O La F F La O O La F F La O O La F F La O O La F Au Au Au Au Au Au Au Au Au Au", "positions_A": "-0.16 4.08 38.99; 3.82 2.05 37.65; 3.81 0.02 36.24; 1.78 2.05 36.52; 1.78 4.08 35.12; -0.25 0.02 33.41; 1.78 2.05 33.53; -0.25 2.05 31.82; -0.25 0.02 30.54; 1.78 2.05 30.58; 1.78 0.02 29.31; -0.25 0.02 27.65; 1.78 2.05 27.67; -0.25 2.05 26.01; -0.25 0.02 24.75; 1.78 2.05 24.77; 1.78 0.02 23.50; -0.25 0.02 21.83; 1.78 2.05 21.88; -0.24 2.05 20.21; -0.22 0.02 18.92; 1.77 2.05 19.01; 1.87 0.02 17.72; 3.24 2.05 16.76; 1.16 0.02 6.00; 1.16 2.05 8.09; 1.16 0.02 10.16; 1.16 2.05 12.27; 1.16 0.02 14.34; 3.19 2.05 6.00; 3.19 0.02 8.09; 3.19 2.05 10.20; 3.19 0.02 12.27; 3.19 2.05 14.35"}, "run_times": ["structure search with the learned potential PET-MAD and D3 (34 atoms): 92 s on 16 vCPUs (AMD EPYC).", "r²SCAN+rVV10 relaxation of the stack in our DFT code (34 atoms): 271 s on 16 vCPUs (AMD EPYC).", "r²SCAN+rVV10 gating of the stack with frozen ions in our DFT code (34 atoms): 131 s on 16 vCPUs (AMD EPYC).", "r²SCAN+rVV10 gating of the stack with relaxed ions in our DFT code (34 atoms): 493 s on 16 vCPUs (AMD EPYC).", "r²SCAN+rVV10 dielectric response of the bulk crystal in our DFT code (6 atoms): 29 s on 16 vCPUs (AMD EPYC)."]}